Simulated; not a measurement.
{"formula": "Ca(OH)2", "space_group": "P-3m1", "property": "Seebeck coefficient against doping and temperature", "of": {"carriers": "electrons"}, "method": {"name": "Boltzmann equation at a constant relaxation time, on r²SCAN's bands with spin–orbit coupling and without rVV10", "program": "The DFT code and BoltzTraP2 26.3.1", "known_error": "In our only tests with gaps over 1 eV in r²SCAN, on three oxides and TiCoSb, whose gaps reach 2.2 eV, it fell short of all 14 measured coefficients, typically by a third."}, "notes": ["BoltzTraP2 interpolated the bands from 150 k-points that symmetry leaves distinct, and misses further points near the edges by about 1 meV.", "Each mass is that of one parabolic band with as many electrons and the same conductivity or Seebeck coefficient.", "The values without an axis are for grains of all orientations side by side.", "While one sign of carrier conducts, the coefficient depends on how the relaxation time changes with energy, and not on its length. The second set of values has scattering in proportion to the density of states, which in doped crystals missed measurements by more, nearly always falling short, and sometimes had the wrong sign.", "The highest power factor is sought among the dopings of 10¹⁷ to 10²¹ per cm³ that give the coefficient the carriers' own sign, and leave the Fermi level within 0.5 eV of the gap.", "Doping only moves the Fermi level in the static crystal's bands, which is crude at 10²¹ per cm³. Phonon drag and polarons are left out, and whether the crystal can be so doped or so heated isn't calculated.", "The remaining notes are on the crystal's structure and ground state.", "The gap in r²SCAN+rVV10 is typically 20 to 30% too narrow, by our tests."], "caution": "Some of these results are doubtful; see the notes after them.", "structure": {"cell": {"a": 3.568, "c": 4.761}, "sites": [["Ca", "1a", 0, 0, 0], ["O", "2d", "1/3", "2/3", 0.2403], ["H", "2d", "1/3", "2/3", 0.4426]], "relaxed_in": "r²SCAN+rVV10", "starting_structure": "a measured one from the Crystallography Open Database"}, "values": {"net_doping_per_cm3": [1e+18, 1e+19, 1e+20, 1e+21], "seebeck_coefficient_microvolt_per_K": {"300 K": [-404, -213, -69, null], "600 K": [-494, -298, -125, null], "900 K": [-548, -351, -167, null]}, "seebeck_coefficient_with_scattering_by_density_of_states_microvolt_per_K": {"300 K": [-354, -170, -44, null], "600 K": [-445, -251, -87, null], "900 K": [-497, -301, -123, null]}, "seebeck_coefficient_by_axis_microvolt_per_K": {"a": {"300 K": [-403, -213, -68, null], "600 K": [-494, -298, -124, null], "900 K": [-548, -351, -167, null]}, "c": {"300 K": [-404, -213, -69, null], "600 K": [-495, -299, -125, null], "900 K": [-548, -352, -168, null]}}, "conductivity_over_relaxation_time_1e18_per_ohm_m_s": {"300 K": [0.056, 0.55, 5.3, null], "600 K": [0.054, 0.54, 5.2, null], "900 K": [0.052, 0.52, 5.1, null]}, "conductivity_over_relaxation_time_by_axis_1e18_per_ohm_m_s": {"a": {"300 K": [0.058, 0.57, 5.5, null], "600 K": [0.056, 0.56, 5.4, null], "900 K": [0.054, 0.54, 5.2, null]}, "c": {"300 K": [0.051, 0.51, 4.9, null], "600 K": [0.05, 0.5, 4.8, null], "900 K": [0.049, 0.49, 4.7, null]}}, "fermi_level_above_the_conduction_band_bottom_eV": {"300 K": [-0.06, 0.01, 0.15, null], "600 K": [-0.17, -0.04, 0.13, null], "900 K": [-0.3, -0.12, 0.11, null]}, "conductivity_mass_in_electron_masses": {"300 K": [0.51, 0.51, 0.53, null], "600 K": [0.52, 0.52, 0.54, null], "900 K": [0.54, 0.54, 0.56, null]}, "seebeck_mass_in_electron_masses": {"300 K": [0.5, 0.5, 0.51, null], "600 K": [0.5, 0.5, 0.51, null], "900 K": [0.51, 0.51, 0.51, null]}, "highest_power_factor_over_relaxation_time_1e10_W_per_m_K2_s": {"300 K": 2.9, "600 K": 8.1, "900 K": 15}, "doping_at_that_power_factor_per_cm3": {"300 K": 3e+19, "600 K": 9e+19, "900 K": 2e+20}, "seebeck_coefficient_at_that_power_factor_microvolt_per_K": {"300 K": -130, "600 K": -134, "900 K": -136}, "gap_of_these_bands_eV": 4.99}, "ground_state": {"method": "r²SCAN+rVV10", "program": "dft", "energy_above_hull_meV_per_atom": 0, "magnetic_order": "none"}, "notes_on_the_results": {"notes": ["The bands have a gap of 4.99 eV, against a gap of 5.00 eV without spin–orbit coupling.", "Within 0.3 eV of their bottom, the conduction bands have minima at Γ (one valley).", "A null Seebeck coefficient at one doping is where the Fermi level would lie over 0.5 eV beyond the gap, which wasn't calculated."]}, "run_times": {"this_property": ["r²SCAN single point, 2 runs (5 atoms): 4 s (240 k-points) and 5 s (864 k-points) on 4 vCPUs (AMD EPYC).", "r²SCAN single point with band energies, 2 runs (5 atoms, 240 k-points): 4 s (bands at 131 k-points) and 4 s (bands at 3 k-points) on 4 vCPUs (AMD EPYC).", "r²SCAN+SOC single point with band energies, 3 runs (5 atoms, 240 k-points): from 7 s (bands at 3 k-points) to 17 s (bands at 98 k-points) on 4 vCPUs (Intel Xeon), summing to 36 s.", "BoltzTraP2, band interpolation and Boltzmann transport (5 atoms, 5 bands, 150 irreducible k-points): 11 s on 4 vCPUs (AMD EPYC).", "BoltzTraP2, band interpolation and search for valleys (5 atoms, 5 bands, 150 irreducible k-points): 6 s on 4 vCPUs (AMD EPYC).", "Together these used 4.7 vCPU-minutes."]}}